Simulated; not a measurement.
{"formula": "Zr2IrAu", "space_group": "Amm2", "property": "electric field gradients and quadrupole couplings", "method": {"name": "r²SCAN", "program": "dft", "known_error": "These runs use's own PAW data, which differ from the ground state's."}, "notes": ["The gradients are for atoms at rest. Vzz is the tensor's principal value of largest size. A coupling is the size of eQVzz/h, for the isotope's tabulated quadrupole moment Q (Stone, IAEA, INDC(NDS)-0833, 2021). A site's number counts its element's sites in the structure's order.", "Spin–orbit coupling is left out, which can move the gradients at and beside Ir and Au. In our tests it moved some heavy elements' by next to nothing, and Bi's in Bi₂Se₃ by over half."], "caution": "Some of these results are doubtful; see the notes after them.", "structure": {"cell": {"a": 4.343, "b": 3.405, "c": 10.467}, "sites": [["Zr", "2a", 0, 0, 0], ["Zr", "2b", 0.5, 0, 0.288], ["Ir", "2a", 0, 0, 0.7433], ["Au", "2b", 0.5, 0, 0.5595]], "relaxed_in": "r²SCAN", "starting_structure": "a calculated one from the Alexandria database"}, "values": {"sites": {"Zr1": {"Vzz_1e21_V_per_m2": -5.32, "asymmetry": 0.07, "isotope": "91Zr", "quadrupole_coupling_size_MHz": 22.6, "highest_NQR_line_MHz": 6.78}, "Zr2": {"Vzz_1e21_V_per_m2": -3.17, "asymmetry": 0.64, "isotope": "91Zr", "quadrupole_coupling_size_MHz": 13.5, "highest_NQR_line_MHz": 3.78}, "Ir": {"Vzz_1e21_V_per_m2": 21.7, "asymmetry": 0.54, "isotope": "191Ir", "quadrupole_coupling_size_MHz": 428, "highest_NQR_line_MHz": 224}, "Au": {"Vzz_1e21_V_per_m2": 33.5, "asymmetry": 0.15, "Vzz_axis": "along b", "isotope": "197Au", "quadrupole_coupling_size_MHz": 443, "highest_NQR_line_MHz": 222}}}, "ground_state": {"method": "r²SCAN", "program": "dft", "energy_above_hull_meV_per_atom": 0, "magnetic_order": "none"}, "notes_on_the_results": {"notes": ["By Löwdin's projections in the DFT code, Au's d orbitals hold 9.46 electrons, and dxy + dx²−y² − (dxz + dyz)/2 − dz² is −0.04, with z along the axis of Vzz. These counts move charge from anions to cations, so they compare only between sites with like neighbours, and to about 0.03 electron. A positive imbalance makes Vzz more positive, but uneven p orbitals, which aren't counted, often outweigh it.", "The gradient at Au is less sure than the known error says. Those of linear gold(I) were 11 to 38% too small, and those of square-planar gold(III) up to 1.9 mm/s off, most of all where the measured one is near zero.", "The gradient at Ir is less sure than the known error says.", "At Zr1, Zr2 and Ir, a coarser mesh of k-points may change the gradient by up to a quarter, or by 0.04 × 10²¹ V/m² where it is small."]}, "run_times": {"this_property": ["r²SCAN single point with electric field gradients (4 atoms, 13,056 k-points): 1.8 min on 16 vCPUs (Intel Xeon).", "r²SCAN single point with electric field gradients on a coarser k-mesh as a check (4 atoms, 4,992 k-points): 5.9 min on 4 vCPUs (Intel Xeon).", "r²SCAN single point (4 atoms, 3,000 k-points): 50 s on 4 vCPUs (AMD EPYC).", "Together these used 56 vCPU-minutes."]}}